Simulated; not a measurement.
{"formula": "Pd5Ag2Au2", "space_group": "P-1", "property": "relaxed structure and formation energy", "method": {"name": "r²SCAN", "program": "dft", "known_error": "On alloys and other crystals with few anions or none in our tests, it missed measured formation enthalpies by 0.05 eV per atom and volumes by 1.5% on average. Its competing phases and elements may have used any of our builds. Put on one zero, their energies agreed within 0.13 meV per atom in nine of ten, but about one magnetic run in fifty ended in another state."}, "notes": ["A learned potential took the relaxation's first steps, and DFT finished it. No distortion of lower symmetry was looked for, except any that an order of spins or orbitals brings, so the crystal may be unstable against one.", "The values with spin–orbit coupling rest on a further run, with no atom moved. All the others leave it out.", "The hull is built from a list of measured and predicted phases of these elements, in the same method. Most of those were relaxed by a learned potential and then loosely by DFT, which in a few left the potential's cell as it was.", "In our tests the cohesive energies of 22 transition metals missed by 0.4 eV per atom on average, and a compound carries its elements' errors in proportion.", "The states at the Fermi level are averaged over about 0.1 eV.", "A label such as Pd1 counts that element's sites, in the structure's order.", "The formation energy is relative to fcc Pd (ferromagnetic in r²SCAN, unlike the real metal; the moments lower that metal by about 10 meV per Pd atom), fcc Ag and fcc Au.", "Our list of phases has no other structure of this formula, so none was compared."], "values": {"formation_energy_eV_per_atom": -0.084, "energy_above_hull_meV_per_atom": 9, "cohesive_energy_eV_per_atom": 3.76, "band_gap_eV": 0.0, "states_at_fermi_level_per_eV_per_atom": 0.68, "unenhanced_sommerfeld_coefficient_mJ_per_K2_per_mol_of_atoms": 1.61, "density_g_per_cm3": 13.2, "volume_Å3_per_atom": 15.96, "magnetic_order": "none", "formation_energy_with_spin_orbit_eV_per_atom": -0.088, "band_gap_with_spin_orbit_eV": 0.0, "states_at_fermi_level_with_spin_orbit_per_eV_per_atom": 0.7, "dimensions_of_bonding": 3, "is_polar": false, "nearest_neighbours_Å": {"Pd–Pd": 2.78, "Pd–Ag": 2.8, "Pd–Au": 2.8}, "neighbours": {"Pd1": "2 Ag at 2.80 Å, 4 Au (2 at 2.81 and 2 at 2.84 Å) and 6 Pd (2 at 2.81 and 4 at 2.83 Å) [cuboctahedron]", "Pd2": "5 Pd at 2.78 to 2.84 Å, 3 Au (1 at 2.80, 1 at 2.83 and 1 at 2.85 Å) and 4 Ag (1 at 2.82, 2 at 2.83 and 1 at 2.85 Å) [cuboctahedron]", "Pd3": "6 Pd at 2.78 to 2.85 Å, 3 Ag (1 at 2.81, 1 at 2.83 and 1 at 2.84 Å) and 3 Au (1 at 2.82 and 2 at 2.83 Å) [cuboctahedron]", "Ag": "8 Pd at 2.80 to 2.85 Å, 3 Au at 2.84 Å and 1 Ag at 2.84 Å [cuboctahedron]", "Au": "8 Pd at 2.80 to 2.85 Å, 1 Au at 2.83 Å and 3 Ag at 2.84 Å [cuboctahedron]"}, "lowest_mixture_of_other_formulas": [{"formula": "Pd2AgAu", "space_group": "Imma", "share_of_atoms": 0.889, "formation_energy_eV_per_atom": -0.104, "structure_is_by_analogy": true}, {"formula": "Pd", "share_of_atoms": 0.111}], "energy_above_that_mixture_meV_per_atom": 9}, "structure": {"cell": {"a": 4.892, "b": 4.898, "c": 6.322, "alpha": 82.95, "beta": 75.01, "gamma": 80.06}, "sites": [["Pd", "1a", 0, 0, 0], ["Pd", "2i", 0.1085, 0.2244, 0.557], ["Pd", "2i", 0.2189, 0.4465, 0.1119], ["Ag", "2i", 0.331, 0.668, 0.6683], ["Au", "2i", 0.4409, 0.889, 0.2217]], "relaxed_in": "r²SCAN", "before_relaxation": {"source": "a calculated one from the Alexandria database", "space_group": "P-1", "cell": {"a": 4.948, "b": 4.95, "c": 6.381, "alpha": 82.95, "beta": 74.98, "gamma": 80.02}, "sites": [["Pd", "1a", 0, 0, 0], ["Pd", "2i", 0.108, 0.2243, 0.5568], ["Pd", "2i", 0.2188, 0.4469, 0.1118], ["Ag", "2i", 0.3311, 0.6679, 0.6684], ["Au", "2i", 0.4409, 0.8892, 0.2218]]}}, "notes_on_the_results": {"notes": ["The relaxed crystal is itself among the listed phases, one from Alexandria.", "No lower state came from starting with parallel or opposed spins."]}, "run_times": {"relaxation_and_ground_state": ["The learned potential PET-MAD, first guess at the structure, which DFT may not use (9 atoms): 15 s on 4 vCPUs (AMD EPYC).", "r²SCAN single point, 2 runs (9 atoms): 20 s (245 k-points, light settings) and 21 s (72 k-points, spin-polarised) on 4 vCPUs (AMD EPYC).", "r²SCAN single point, 11 runs: from 7 s (9 atoms, 245 k-points, spin-polarised, light settings) to 30 s (18 atoms, 128 k-points, spin-polarised, light settings) on 16 vCPUs, summing to 3.1 min.", "r²SCAN relaxation, 2 runs (9 atoms): 16 s (280 k-points, 5 steps) and 33 s (600 k-points, 4 steps) on 16 vCPUs.", "r²SCAN single point with band energies (9 atoms, 320 k-points, bands at 818 k-points): 21 s on 16 vCPUs (AMD EPYC).", "r²SCAN single point with density of states (9 atoms, 144 k-points, 1,152-point k-mesh for the density of states): 21 s on 16 vCPUs (AMD EPYC).", "r²SCAN+SOC single point with density of states (9 atoms, 144 k-points, 1,152-point k-mesh for the density of states): 94 s on 16 vCPUs (AMD EPYC).", "Together these used 1.7 vCPU-hours."]}}